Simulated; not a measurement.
{"formula": "Ca2AlVO6", "space_group": "C2/m", "property": "dielectric response", "method": {"name": "r²SCAN perturbation theory, at 0 K", "program": "dft", "known_error": "In our tests against measurements, in r²SCAN, electronic permittivities over 5, in transition metals' compounds, were typically 16% too high (12 crystals), and static ones over 40 were from 6 to 130% too high, the largest worst (8, mostly measured at room temperature)."}, "notes": ["The indices and the reflectance, at normal incidence, hold well below the gap and above the vibrations, and the polarisability is by Clausius and Mossotti's relation. A single permittivity is a mean over directions, and the single index and the reflectance follow from the mean electronic permittivity. The principal indices are listed lowest first, and the birefringence is their spread.", "Tensors have x along a and y in the plane of a and b, and a Born tensor is that of the atom at its site's listed position, with a row for each direction of the field. An element's sites are numbered in the structure's order.", "The listed frequencies are harmonic, at Γ and transverse, with each degenerate set given once. Stability away from Γ wasn't calculated.", "The remaining notes are on the crystal's structure and ground state.", "The gap in r²SCAN is typically 20 to 30% too narrow, by our tests."], "caution": "Some of these results are doubtful; see the notes after them.", "values": {"static_permittivity": 43.3, "electronic_permittivity": 5.66, "ionic_permittivity": 37.6, "refractive_index": 2.38, "principal_refractive_indices": [2.372, 2.382, 2.383], "birefringence": 0.011, "reflectance_below_the_gap": 0.167, "electronic_polarisability_Å3_per_formula_unit": 14.9, "static_permittivity_tensor": [[43.0, 0, 3.2], [0, 52.8, 0], [3.2, 0, 34.1]], "electronic_permittivity_tensor": [[5.67, 0, 0.01], [0, 5.67, 0], [0.01, 0, 5.63]], "born_charges_e": [{"site": "Ca", "mean": 2.49, "tensor": [[2.48, 0, 0.08], [0, 2.48, 0], [-0.19, 0, 2.5]]}, {"site": "Al", "mean": 4.48, "tensor": [[4.46, 0, -0.5], [0, 4.48, 0], [0.51, 0, 4.49]]}, {"site": "V", "mean": 7.04, "tensor": [[7.12, 0, 0.19], [0, 7.04, 0], [-0.26, 0, 6.96]]}, {"site": "O1", "mean": -2.75, "tensor": [[-3.06, 0, -1.22], [0, -1.9, 0], [-1.12, 0, -3.28]]}, {"site": "O2", "mean": -2.75, "tensor": [[-2.6, 0.79, 0.65], [0.96, -3.17, -0.75], [0.6, -0.79, -2.47]]}], "infrared_active_frequencies_cm-1": [165, 192, 245, 263, 281, 283, 293, 325, 365, 476, 480, 481, 622, 631, 654], "permittivity_that_each_adds": [9.81, 7.0, 1.92, 3.9, 5.17, 0.16, 6.76, 1.44, 0.28, 0.03, 0.07, 0.07, 0.38, 0.37, 0.3], "other_optical_frequencies_cm-1": [67, 82, 198, 209, 211, 262, 473, 482, 501, 506, 528, 840], "highest_polar_longitudinal_frequency_cm-1": 805}, "structure": {"cell": {"a": 9.081, "b": 5.256, "c": 5.283, "beta": 125.52}, "sites": [["Ca", "4i", 0.2503, 0, 0.7447], ["Al", "2a", 0, 0, 0], ["V", "2d", 0, 0.5, 0.5], ["O", "4i", 0.2517, 0, 0.1882], ["O", "8j", 0.0335, 0.2509, 0.2851]], "relaxed_in": "r²SCAN", "starting_structure": "a calculated one from the Alexandria database"}, "ground_state": {"method": "r²SCAN", "program": "dft", "energy_above_hull_meV_per_atom": 49, "magnetic_order": "none"}, "notes_on_the_results": {"notes": ["The k-mesh may be coarse for the vibrations. It wasn't refined further, since a small error in their forces would change the static permittivity by under 4%.", "Of the 37.6 that the ions add to the mean permittivity, 9.81 comes from the vibration at 165 cm⁻¹ (kinetic energy 54% Ca and 46% O), 7.00 from that at 192 cm⁻¹ (60% Ca and 37% O) and 6.76 from that at 293 cm⁻¹ (40% V, 39% O and 19% Al). The polar vibrations' mean frequency, weighted by what each adds and taken over inverse squares, is 216 cm⁻¹.", "The lowest optical vibration's kinetic energy is 100% O, and the highest one's 100% O.", "The structure's symmetry forbids piezoelectricity."]}, "run_times": {"this_property": ["r²SCAN DFPT Γ-point phonons, permittivity and Born charges with their ground state (10 atoms, 5×5×5 k-mesh, further k-points of its own for the field's response): 28 s on 16 vCPUs (Intel Xeon)."]}}